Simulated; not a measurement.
{"formula": "Rb2Na3ReO6", "space_group": "C2/m", "property": "point defect", "of": {"defect": "F on O's site", "site": ["O", "4i", 0.3033, 0, 0.6673]}, "method": {"name": "HSE06 supercell at one k-point, with the atoms held where r²SCAN left them after a search in PBEsol, and corrected for its size", "program": "VASP 6.6.1, with our DFT code for the band gap and the permittivities, and pydefect 0.10.1 for the correction"}, "notes": ["Only the nearest neighbours are listed, so longer bonds may be left out.", "The remaining notes are on the crystal's structure and ground state.", "The gap in r²SCAN is typically 20 to 30% too narrow, by our tests."], "caution": "Some of these results are doubtful; see the notes after them.", "values": {"host_band_gap_eV": 3.54, "stable_charges": [1, 0], "further_charges_may_be_stable": true, "transition_levels": [{"charges": "+1/0", "above_valence_band_eV": 2.73, "below_conduction_band_eV": 0.81}]}, "structure": {"cell": {"a": 5.78, "b": 10.392, "c": 6.466, "beta": 115.15}, "sites": [["Rb", "4g", 0, 0.3251, 0], ["Na", "2a", 0, 0, 0], ["Na", "4h", 0, 0.1659, 0.5], ["Re", "2d", 0, 0.5, 0.5], ["O", "4i", 0.3033, 0, 0.6673], ["O", "8j", 0.2179, 0.371, 0.6952]], "relaxed_in": "r²SCAN", "starting_structure": "a calculated one from the Open Quantum Materials Database"}, "ground_state": {"method": "r²SCAN", "program": "our DFT code", "energy_above_hull_meV_per_atom": 43, "magnetic_order": "none"}, "notes_on_the_results": {"notes": ["Charges from +1 to −1 were calculated, in a supercell of 48 atoms whose images lie 9.6 Å apart. There, at one mean-value k-point, away from Γ, VASP relaxed ten defect structures with PBEsol, and then, with r²SCAN, the best at each charge that the defect held. A relaxation stops, often at its first step in the second functional, once it is predicted to gain under 4 meV more in the first or 8 meV in the second, and that gain is counted. One that runs out of steps may have up to 50 meV left. The size correction (after Kumagai and Oba) uses a static permittivity of 10.0 to 17.6 by axis. Of two sites it is on the one that is lowest at a charge of +1, by 0.07 eV in PBEsol. Its other charges were started only there, and on another site its levels may differ.", "VASP then ran HSE06 on two of the defect's structures and on the perfect cell, with the atoms held. Those are the states that were stable in r²SCAN or might become so, and the hybrid hasn't tested any other charge. The valence-band top is the perfect cell's highest level, moved by r²SCAN's step from its k-point to the true top, and the gap of 3.5 eV is HSE06's by our DFT code. These values leave out spin–orbit coupling, which narrows the ground state's gap by 0.05 eV.", "As the Fermi level rises through the gap, the defect's charge goes from +1 to 0. (+1/0) lies 2.73 eV above the valence-band top and 0.81 eV below the conduction-band bottom. No negative state was found to be stable in the gap (but no starting structure put a second electron into the first one's distortion).", "Counting from the valence-band top, the study from r²SCAN's energies, in the same gap, has (+1/0) at 2.18 eV. That study's energy at a charge of 0 isn't plain r²SCAN's, whose self-interaction tends to spread a carrier. The trapped electron's energy is taken from its orbital, as calculated in the same structure without that carrier.", "At a charge of +1, it has 1 Re at 2.26 Å, 2 Na at 2.33 Å, 2 O at 2.66 Å and 2 Rb at 2.69 Å, where O had 1 Re at 1.87 Å, 2 Na at 2.37 Å, 2 O at 2.66 Å and 2 Rb at 2.67 Å. At a charge of 0, with one unpaired electron and 80% of the atoms' spin on one Re, it has 2 Na at 2.26 Å, 1 Re at 2.40 Å, 2 Rb at 2.64 Å and 2 O at 2.75 Å, where O had 1 Re at 1.87 Å, 2 Na at 2.37 Å, 2 O at 2.66 Å and 2 Rb at 2.67 Å.", "With self-interaction taken out, the study in r²SCAN traps an electron 1.36 eV from the conduction-band bottom, at a charge of 0. Methods can differ by half an eV or more on such a carrier, even on one structure.", "At a charge of −1 the extra electrons spread widely from each of the search's usual starting structures that settled in PBEsol, whose conduction band lies too low. A DX centre isn't ruled out.", "HSE06 often makes so wide a gap too narrow, by a few tenths of an eV or, in the widest, by over 2 eV, so levels may lie further from one edge or both than is given, and one just inside the true gap may be missed."], "on_the_method": {"known_error": "Twenty donors' levels were 0.13 eV from measured ones on average, but the eight deeper than 0.1 eV were 0.3 off and the worst 1.2."}}, "run_times": {"this_property": ["Our DFT code, r²SCAN single point (12 atoms, 4×4×4 k-mesh): 11 s on 4 vCPUs (Intel Xeon).", "Our DFT code, HSE06 single point (12 atoms, 4×4×4 k-mesh): 22 s on 16 vCPUs (AMD EPYC).", "Our DFT code, r²SCAN single point with band energies (12 atoms, 5×5×5 k-mesh, bands at 4 k-points): 13 s on 4 vCPUs (Intel Xeon).", "Our DFT code, r²SCAN DFPT Γ-point phonons, permittivity and Born charges with their ground state (12 atoms, 100 k-points, further k-points of its own for the field's response): 41 s on 16 vCPUs (Intel Xeon).", "pydefect, finite-size charge corrections, 14 runs: 2 to 3 s each on 4 vCPUs, summing to 35 s.", "Its runs, timed or not, include those on the perfect crystal, and the semilocal search for the defect's structures."]}}